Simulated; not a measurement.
{"formula": "Rb3Na2TlBi2", "space_group": "P3m1", "property": "refractive index and optical absorption", "method": {"name": "r²SCAN+rVV10 by independent particles, moved to HSE06's gap, without excitons, local fields, phonons or spin–orbit coupling", "program": "dft", "known_error": "In our test on PbTe, whose gap spin–orbit coupling nearly closes, this method falsely made it a solar cell of 28% efficiency."}, "notes": ["If p, d or f levels of Tl and Bi form a band edge, spin–orbit coupling mixes them, which can brighten a weak or forbidden transition, though not one that parity forbids.", "The onsets share the error of HSE06's gap. In our tests on 56 compounds of Tl, Pb or Bi, HSE06 without spin–orbit coupling missed the measured gap by 0.5 eV on average, and was usually too wide.", "The remaining notes are on the crystal's structure and ground state.", "The ground state's two gaps alone don't show whether spin–orbit coupling has inverted the bands.", "Without spin–orbit coupling, the gap in r²SCAN+rVV10 of a compound of Pb, Bi or Po can be far wider than the real one, as it is in PbTe and Bi₂Te₃.", "With spin–orbit coupling a gap in r²SCAN+rVV10 is usually too narrow, unless the bands are inverted, so it needn't be nearer the real one than the gap without."], "caution": "Some of these results are doubtful; see the notes after them.", "values": {"refractive_index_at_long_wavelengths": 3.33, "electronic_permittivity": 11.1, "refractive_index_at_589_nm": 3.21, "refractive_index_at_589_nm_by_polarisation": {"across c": 3.38, "along c": 2.84}, "birefringence_at_long_wavelengths": 0.031, "birefringence_at_589_nm": 0.538, "abbe_number": null, "onset_of_direct_absorption_at_1_per_μm_eV": 1.11, "onset_above_band_gap_eV": 0.36, "onset_of_direct_absorption_at_10_per_μm_eV": 1.18, "direct_absorption_at_589_nm_per_μm": 45, "efficiency_of_an_ideal_solar_cell_0.5_μm_thick_by_direct_absorption_percent": 18.7}, "structure": {"cell": {"a": 5.643, "c": 11.551}, "sites": [["Rb", "1a", 0, 0, 0], ["Rb", "1a", 0, 0, 0.3346], ["Rb", "1b", "1/3", "2/3", 0.5161], ["Na", "1c", "2/3", "1/3", 0.1638], ["Na", "1c", "2/3", "1/3", 0.7201], ["Tl", "1b", "1/3", "2/3", 0.8326], ["Bi", "1a", 0, 0, 0.6819], ["Bi", "1b", "1/3", "2/3", 0.1699]], "relaxed_in": "r²SCAN+rVV10", "starting_structure": "a calculated one from the Open Quantum Materials Database"}, "ground_state": {"method": "r²SCAN+rVV10", "program": "dft", "energy_above_hull_meV_per_atom": 45, "magnetic_order": "none"}, "notes_on_the_results": {"notes": ["Spin–orbit coupling takes much of HSE06's least direct gap, so this spectrum, which lacks it, may be far from the real one.", "Every transition is moved up by 0.14 eV, which makes the least direct gap 1.06 eV, as in HSE06. The band gap in HSE06 is 0.75 eV, and without phonons nothing is absorbed between the two.", "The transition across r²SCAN+rVV10's least direct gap, at A, is weak: its Kane energy 2|p|²/m is 0.75 eV, as a mean over polarisations (1.1 across c and 0.00 along c). That is summed over the 2 transitions within about 0.03 eV of the lowest. The first transition at that point whose mean Kane energy is 1 eV or more lies 0.39 eV higher.", "The polarisations' onsets lie close together: their spread, from where one reaches 1 per μm to where all do, is 0.03 eV.", "Up to 8 eV, the mean ε₂, smoothed by 0.1 eV, has peaks of 14 at 1.3 eV, 14 at 2.0 eV, 10 at 3.3 eV and 2.0 at 7.2 eV.", "Light of 589 nm lies above the direct gap, so the index there is the real part of a complex one, which we haven't tested and which can change fast with the wavelength. The mean index doesn't rise from 656 nm to 486, where it is 3.87 and 2.38, so it has no Abbe number.", "Sunlight (AM1.5G) offers 58.0 mA/cm² above the band gap of 0.75 eV, of which a film 500 nm thick on a mirror, with no reflection at its front, absorbs 44.3 by direct transitions. With only the radiative loss of a perfect absorber with that gap, a film's efficiency would be 18.7%.", "Spin–orbit coupling, which is left out, narrows the least direct gap by 0.59 eV, and may move the onsets by as much. A solar cell's efficiency could be far from this one.", "Spin–orbit coupling may invert these bands, which would make this spectrum's edge false."]}, "run_times": {"this_property": ["HSE06 single point with band energies (8 atoms, 75 k-points, bands at 8 k-points): 68 s on 16 vCPUs (Intel Xeon).", "r²SCAN+rVV10 single point with independent-particle optics (8 atoms, 144 k-points, 98 bands, k·p interpolation between the k-points): 68 s on 4 vCPUs (Intel Xeon).", "r²SCAN+rVV10 single point with independent-particle optics (8 atoms, 144 k-points, 1 k-point for the optics, 15 empty bands): 42 s on 4 vCPUs (Intel Xeon).", "Together these used 25 vCPU-minutes."]}}